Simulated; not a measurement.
{"formula": "BaSrAgAu", "space_group": "Amm2", "property": "optical response and colour of a metal", "method": {"name": "r²SCAN", "program": "dft", "known_error": "In our tests on 21 metals, its reflectance near 633 nm missed the measured one by 4 percentage points in the median, but by 19 to 28 in copper, TiN and AuAl₂, and in an earlier test by 38 in VN."}, "notes": ["The spectrum is that of independent particles, without local fields or spin–orbit coupling. The free electrons' damping isn't calculated, but taken as 0.1 eV. The transitions between bands are smeared by 0.1 eV, and their lifetimes, which would smooth peaks and dips, are left out.", "A reflectance is a flat surface's at normal incidence, and the colour is that of its mirror reflection in daylight. They and ε are means over polarisations. The film is free-standing and has that mean ε, and the sunlight is AM1.5G. The sphere is far smaller than the wavelength, and a value for a range is a mean over photon energy. The dip is the lowest clear local minimum from 390 to 750 nm, and its place is only rough.", "r²SCAN puts the filled d bands of Ag and Au too high, so any transitions from them begin too low, in a true metal by some tenths of an eV.", "The lowest plasmon is taken as the first energy at which ε₁ rises through zero with an ε₂ under 2, or under 5 if that zero is sharp. The strongest peak of energy loss can lie far higher."], "values": {"unscreened_plasma_energy_of_free_electrons_eV": 3.76, "least_unscreened_plasma_energy_over_polarisations_eV": 3.0, "polarisation_of_plasmon_and_onset": "along a", "lowest_plasmon_eV": 7.61, "interband_onset_eV": null, "reflectance_percent": {"450 nm": 48, "550 nm": 45, "633 nm": 53, "650 nm": 55}, "permittivity_at_633_nm": {"ε1": -4.3, "ε2": 7.9}, "dip_in_reflectance": {"wavelength_nm": 480, "reflectance_percent": 45}, "interband_ε2": {"0.5 eV": 37, "0.75 eV": 35, "1 eV": 22, "1.25 eV": 18, "1.5 eV": 14, "2 eV": 7.6, "3 eV": 4.7, "5 eV": 4.3}, "plasmonic_quality_−ε1/ε2_at_633_nm": 0.54, "colour_CIELAB": {"L*": 74, "a*": 5, "b*": -1, "C*": 5}, "sunlight_absorbed_by_an_opaque_piece_percent": 43, "daylight_through_a_10_nm_film_percent": 47, "width_of_hyperbolic_range_eV": 0.0, "absorption_of_a_small_sphere_in_water_um2_per_um3": {"400 to 700 nm": 38, "700 to 1350 nm": 8.7}, "mean_interband_ε2_from_800_to_2500_nm": 24}, "structure": {"cell": {"a": 4.831, "b": 4.491, "c": 12.062}, "sites": [["Ba", "2a", 0, 0, 0], ["Sr", "2b", 0.5, 0, 0.2767], ["Ag", "2b", 0.5, 0, 0.5752], ["Au", "2a", 0, 0, 0.7159]], "relaxed_in": "r²SCAN", "starting_structure": "a calculated one from the Alexandria database"}, "ground_state": {"method": "r²SCAN", "program": "dft", "energy_above_hull_meV_per_atom": 15, "magnetic_order": "none"}, "notes_on_the_results": {"notes": ["The free electrons' plasma energy is 3.76 eV (4.4 along a, 3.7 along b and 3.0 along c). The plasmon is given for light polarised along a, where the crystal conducts best. That polarisation's ε₁ first rises through zero at 3.63 eV, but with an ε₂ of 3.2 that is too damped to count as a plasmon. With such a loss a zero counts only if its width is under a fifth of its energy, and this one's width is 1.99 eV. The lowest zero that is sharp, or has little loss, is the plasmon at 7.61 eV. By axis, the lowest plasmons are: 7.61 eV (a zero at 3.63 eV is too damped) along a, 7.98 eV (a zero at 3.49 eV is too damped) along b and 7.48 eV (a zero at 0.50 eV is too damped) along c.", "Up to 8 eV, the mean ε₂ of the transitions between bands has a local peak of 4.4 at 5.1 eV. For light polarised along a, the ε₂ of the transitions between bands is already over 1 at 0.3 eV, the lowest energy that is looked at, so no onset is given. A clear window, in which it stays under 1 just above the plasmon, is looked for only where the plasmon lies under 5 eV.", "Between 0.5 and 5 eV, a small sphere of it in water absorbs with its most prominent peak at 3.18 eV, where its cross-section for each volume is 81 μm² per μm³ and ε is −2.8 + 3.0i for the polarisation that absorbs most. The sphere's plasmon needs ε₁ near −3.5 and a small ε₂.", "From 5.12 eV to 5.98 eV, ε₁ is negative for one polarisation and positive for another, and that is the widest of several such stretches. But to count as hyperbolic it has to be larger in size than ε₂ in both, and no such range is 0.05 eV wide. Within that stretch it comes nearest at 5.70 eV, where ε is −0.61 + 3.2i along a, 0.88 + 4.6i along b and −0.56 + 3.5i along c."]}, "run_times": {"this_property": ["r²SCAN single point with independent-particle optics (4 atoms, 480 k-points, 240-point k-mesh for the optics, 76 bands, k·p interpolation between the k-points): 53 s on 4 vCPUs (AMD EPYC)."]}}